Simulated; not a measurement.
{"formula": "KAcHfO4", "space_group": "I4mm", "property": "relaxed structure and formation energy", "method": {"name": "r²SCAN", "program": "dft", "known_error": "On oxides and halides in our tests, it missed measured formation enthalpies by 0.07 eV per atom and volumes by 1% on average."}, "notes": ["A learned potential took the relaxation's first steps, and DFT finished it. No distortion of lower symmetry was looked for, except any that an order of spins or orbitals brings, so the crystal may be unstable against one.", "The values with spin–orbit coupling rest on a further run, with no atom moved. All the others leave it out.", "The hull is built from a list of measured and predicted phases of these elements, in the same method. Most of those were relaxed by a learned potential and then loosely by DFT, which in a few left the potential's cell as it was.", "In our tests the cohesive energies of 22 transition metals missed by 0.4 eV per atom on average, and a compound carries its elements' errors in proportion.", "A label such as O1 counts that element's sites, in the structure's order.", "The formation energy is relative to bcc K, fcc Ac, hcp Hf and O₂ molecules.", "Our list of phases has no other structure of this formula, so none was compared.", "Actinium has no stable isotope, so this crystal is radioactive.", "The gap in r²SCAN is typically 20 to 30% too narrow, by our tests."], "values": {"formation_energy_eV_per_atom": -3.316, "energy_above_hull_meV_per_atom": 6, "cohesive_energy_eV_per_atom": 6.47, "band_gap_eV": 4.25, "gap_is_direct": false, "least_direct_gap_eV": 4.4, "density_g_per_cm3": 7.73, "volume_Å3_per_atom": 15.61, "magnetic_order": "none", "formation_energy_with_spin_orbit_eV_per_atom": -3.312, "band_gap_with_spin_orbit_eV": 4.19, "least_direct_gap_with_spin_orbit_eV": 4.28, "dimensions_of_bonding": 3, "is_polar": true, "nearest_neighbours_Å": {"Hf–O": 2.01, "Ac–O": 2.46, "K–O": 2.54}, "neighbours": {"K": "9 O (1 at 2.54, 4 at 2.89 and 4 at 2.93 Å)", "Ac": "9 O (1 at 2.46, 4 at 2.72 and 4 at 2.89 Å)", "Hf": "6 O (1 at 2.01, 4 at 2.06 and 1 at 2.23 Å) [HfO₆ octahedron, uneven bonds, angles 81 to 99°]", "O1": "1 Hf at 2.01 Å, 1 Ac at 2.46 Å and 4 K at 2.89 Å", "O2": "1 Hf at 2.23 Å, 1 K at 2.54 Å and 4 Ac at 2.89 Å", "O3": "2 Hf at 2.06 Å (163° apart), 2 Ac at 2.72 Å and 2 K at 2.93 Å"}, "shortest_distances_of_other_pairs_Å": {"K–Hf": 3.4, "Ac–Hf": 3.57, "K–Ac": 3.91}, "lowest_mixture_of_other_formulas": [{"formula": "K2Ac2Hf3O10", "space_group": "I4/mmm", "share_of_atoms": 0.809, "formation_energy_eV_per_atom": -3.451, "structure_is_by_analogy": true}, {"formula": "KAcO2", "space_group": "R-3m", "share_of_atoms": 0.191, "formation_energy_eV_per_atom": -2.775, "structure_is_by_analogy": true}], "energy_above_that_mixture_meV_per_atom": 6}, "structure": {"cell": {"a": 4.076, "c": 13.153}, "sites": [["K", "2a", 0, 0, 0], ["Ac", "2a", 0, 0, 0.2974], ["Hf", "2a", 0, 0, 0.6372], ["O", "2a", 0, 0, 0.4841], ["O", "2a", 0, 0, 0.8067], ["O", "4b", 0, 0.5, 0.1604]], "relaxed_in": "r²SCAN", "before_relaxation": {"source": "a calculated one from the Alexandria database", "space_group": "I4mm", "cell": {"a": 4.102, "c": 13.19}, "sites": [["K", "2a", 0, 0, 0], ["Ac", "2a", 0, 0, 0.2979], ["Hf", "2a", 0, 0, 0.6387], ["O", "2a", 0, 0, 0.4847], ["O", "2a", 0, 0, 0.8071], ["O", "4b", 0, 0.5, 0.1614]]}}, "notes_on_the_results": {"notes": ["Through its 9 O, Ac shares faces with 4 Ac and 4 Hf, and corners with 4 Ac and 1 Hf. Through its 6 O, Hf shares faces with 4 Ac, and corners with 1 Ac and 4 Hf (Hf–O–Hf 163°). That count leaves out K.", "The relaxed crystal is itself among the listed phases, one from Alexandria.", "No moments survive from a start with parallel spins.", "The band gap is indirect, from a point near k = (0.25, 0, 0) to Γ. The least direct gap lies at Γ. Here k is in the reciprocal axes of the conventional cell."]}, "run_times": {"relaxation_and_ground_state": ["The learned potential PET-MAD, first guess at the structure, which DFT may not use (7 atoms): 10 s on 4 vCPUs (AMD EPYC).", "r²SCAN single point, 3 runs (7 atoms): from 14 s (75 k-points) to 33 s (400 k-points) on 4 vCPUs (Intel Xeon), summing to 67 s.", "r²SCAN relaxation (7 atoms, 100 k-points, 8 steps): 66 s on 4 vCPUs (Intel Xeon).", "r²SCAN single point with band energies, 2 runs (7 atoms, 100 k-points): 15 s (bands at 13 k-points) and 20 s (bands at 61 k-points) on 4 vCPUs (Intel Xeon).", "r²SCAN+SOC single point with band energies (7 atoms, 75 k-points, bands at 9 k-points): 41 s on 4 vCPUs (Intel Xeon).", "Together these used 15 vCPU-minutes."]}}